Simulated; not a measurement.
{"formula": "Y2In2AlSn3", "space_group": "Pmmm", "property": "Mössbauer parameters", "of": {"nucleus": "119Sn"}, "method": {"name": "r²SCAN", "program": "dft", "known_error": "In our tests its isomer shifts missed 27 measured ones by 0.12 mm/s on average, and its splittings were typically a quarter off, and too large for tin(II)."}, "notes": ["The parameters are for atoms at rest. Velocities are for the γ ray of 23.87 keV. The splitting has the sign of eQVzz, for the excited level's tabulated quadrupole moment Q of −132 mb (Stone, IAEA, INDC(NDS)-0833, 2021). A site's number counts its element's sites in the structure's order.", "The isomer shift is against CaSnO₃ or SnO₂, from the density at the nucleus by a straight line that is fitted to the measured shifts of 27 sites. How well it ranks similar crystals hasn't been tested.", "Spin–orbit coupling is left out, which can move the gradients at and beside In and Sn. In our tests it moved some heavy elements' by next to nothing, and Bi's in Bi₂Se₃ by over half."], "values": {"sites": {"Sn1": {"isomer_shift_mm_per_s": 2.28, "quadrupole_splitting_mm_per_s": -1.51, "Vzz_1e21_V_per_m2": 18.1, "asymmetry": 0.06, "Vzz_axis": "along b"}, "Sn2": {"isomer_shift_mm_per_s": 2.42, "quadrupole_splitting_mm_per_s": -1.62, "Vzz_1e21_V_per_m2": 19.2, "asymmetry": 0.34, "Vzz_axis": "along b"}, "Sn3": {"isomer_shift_mm_per_s": 2.41, "quadrupole_splitting_mm_per_s": -1.31, "Vzz_1e21_V_per_m2": 15.5, "asymmetry": 0.3, "Vzz_axis": "along a"}}, "mean_isomer_shift_mm_per_s": 2.37}, "structure": {"cell": {"a": 4.617, "b": 4.711, "c": 8.973}, "sites": [["Y", "2q", 0, 0, 0.2463], ["In", "2t", 0.5, 0.5, 0.2365], ["Al", "1e", 0, 0.5, 0], ["Sn", "1b", 0.5, 0, 0], ["Sn", "1d", 0.5, 0, 0.5], ["Sn", "1g", 0, 0.5, 0.5]], "relaxed_in": "r²SCAN", "starting_structure": "a calculated one, made by putting other elements into a structure from the Materials Project or the Crystallography Open Database and relaxing it with the learned potential PET-OMat"}, "ground_state": {"method": "r²SCAN", "program": "dft", "energy_above_hull_meV_per_atom": 62, "magnetic_order": "none"}, "notes_on_the_results": {"notes": ["By Löwdin's projections, Sn1's valence shell holds 1.38 s and 2.62 p electrons, of which the p orbital along the axis of Vzz holds 0.73 electrons, and the two across it 0.94 each on average; Sn2's valence shell holds 1.47 s and 2.59 p electrons, of which the p orbital along the axis of Vzz holds 0.72 electrons, and the two across it 0.94 each on average; Sn3's valence shell holds 1.47 s and 2.55 p electrons, of which the p orbital along the axis of Vzz holds 0.73 electrons, and the two across it 0.91 each on average. These counts move charge from anions to cations, so they compare only between sites with like neighbours, and to about 0.03 electron. In our tests such counts followed large changes of a gradient, but not always those of about 10%. In a few test crystals an s electron was worth about +3.6 mm/s of shift, and a p electron −0.4."]}, "run_times": {"this_property": ["r²SCAN single point with electric field gradients, 2 runs (8 atoms): 13 s (968 k-points) and 17 s (2,028 k-points) on 16 vCPUs (AMD EPYC).", "r²SCAN single point (8 atoms, 448 k-points): 27 s on 4 vCPUs (AMD EPYC).", "Together these used 9.8 vCPU-minutes."]}}